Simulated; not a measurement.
{"formula": "Ag2WO4", "space_group": "Fd-3m", "property": "relaxed structure and formation energy", "method": {"name": "r²SCAN", "program": "dft", "known_error": "On oxides and halides in our tests, it missed measured formation enthalpies by 0.07 eV per atom and volumes by 1% on average. Its competing phases and elements may have used any of our builds. Put on one zero, their energies agreed within 0.13 meV per atom in nine of ten, but about one magnetic run in fifty ended in another state."}, "notes": ["A learned potential took the relaxation's first steps, and DFT finished it. No distortion of lower symmetry was looked for, except any that an order of spins or orbitals brings, so the crystal may be unstable against one.", "The values with spin–orbit coupling rest on a further run, with no atom moved. All the others leave it out.", "The hull is built from a list of measured and predicted phases of these elements, in the same method. Most of those were relaxed by a learned potential and then loosely by DFT, which in a few left the potential's cell as it was.", "In our tests the cohesive energies of 22 transition metals missed by 0.4 eV per atom on average, and a compound carries its elements' errors in proportion.", "The formation energy is relative to fcc Ag, bcc W and O₂ molecules.", "r²SCAN puts Cu's and Ag's filled d levels too high, so such a compound's gap is typically 0.8 to 1.5 eV too narrow, and can close."], "values": {"formation_energy_eV_per_atom": -1.394, "energy_above_hull_meV_per_atom": 16, "cohesive_energy_eV_per_atom": 4.98, "band_gap_eV": 2.11, "gap_is_direct": true, "least_direct_gap_eV": 2.11, "density_g_per_cm3": 7.55, "volume_Å3_per_atom": 14.57, "magnetic_order": "none", "formation_energy_with_spin_orbit_eV_per_atom": -1.384, "band_gap_with_spin_orbit_eV": 2.03, "least_direct_gap_with_spin_orbit_eV": 2.03, "dimensions_of_bonding": 3, "is_polar": false, "nearest_neighbours_Å": {"W–O": 1.79, "Ag–O": 2.48}, "neighbours": {"Ag": "6 O at 2.48 Å [AgO₆ octahedron, angles 84 to 96°]", "W": "4 O at 1.79 Å [WO₄ tetrahedron]", "O": "1 W at 1.79 Å and 3 Ag at 2.48 Å"}, "shortest_distances_of_other_pairs_Å": {"Ag–Ag": 3.3, "Ag–W": 3.87}, "lowest_mixture_of_other_formulas": [{"formula": "Ag2W2O7", "space_group": "P-1", "share_of_atoms": 0.786, "formation_energy_eV_per_atom": -1.746, "structure_is_from": "the Materials Project"}, {"formula": "Ag2O", "space_group": "Pn-3m", "share_of_atoms": 0.214, "formation_energy_eV_per_atom": -0.148, "structure_is_from": "the Materials Project"}], "energy_above_that_mixture_meV_per_atom": 9}, "measured": ["Measured: band gap 3.21 eV (powder, diffuse reflectance).", "Measured on Ag2WO4 (high-temperature, Pnn2): density 7.88 g/cm³.", "Measured on Ag2WO4 (phase not stated): formation enthalpy -965.71 kJ/mol.", "Measured on Ag2WO4 (phase not stated): formation enthalpy -1.37 eV/atom (298 K)."], "structure": {"origin_choice": 2, "cell": {"a": 9.345}, "sites": [["Ag", "16c", 0, 0, 0], ["W", "8b", 0.375, 0.375, 0.375], ["O", "32e", 0.2646, 0.2646, 0.2646]], "relaxed_in": "r²SCAN", "before_relaxation": {"source": "a calculated one from the Open Quantum Materials Database", "space_group": "Fd-3m", "origin_choice": 2, "cell": {"a": 9.34}, "sites": [["Ag", "16c", 0, 0, 0], ["W", "8b", 0.375, 0.375, 0.375], ["O", "32e", 0.2635, 0.2635, 0.2635]]}}, "notes_on_the_results": {"notes": ["Through its 6 O, Ag shares edges with 6 Ag, and corners with 6 W. Through its 4 O, W shares corners with 12 Ag.", "The crystal lies 16 meV per atom above another structure of this formula, one from the Materials Project in space group Pnnm. That structure has a formation energy of −1.410 eV per atom and 13.5 Å³ per atom, and is listed with 56 atoms in its primitive cell. On its own mesh of k-points, that structure's gap is 1.9 eV in r²SCAN.", "No moments survive from a start with parallel spins.", "The band gap is direct, at Γ."]}, "run_times": {"relaxation_and_ground_state": ["The learned potential PET-MAD, first guess at the structure, which DFT may not use (14 atoms): 17 s on 4 vCPUs (AMD EPYC).", "r²SCAN single point, 3 runs (14 atoms): from 4 s (3×3×3 k-mesh) to 10 s (4×4×4 k-mesh, spin-polarised) on 4 vCPUs (AMD EPYC), summing to 21 s.", "r²SCAN relaxation (14 atoms, 4×4×4 k-mesh, 5 steps): 12 s on 4 vCPUs (AMD EPYC).", "r²SCAN single point with band energies, 2 runs (14 atoms, 4×4×4 k-mesh): 4 s (bands at 2 k-points) and 7 s (bands at 32 k-points) on 4 vCPUs (AMD EPYC).", "r²SCAN+SOC single point with band energies (14 atoms, 3×3×3 k-mesh, bands at 6 k-points): 8 s on 4 vCPUs (AMD EPYC).", "Together these used 4.6 vCPU-minutes."]}}